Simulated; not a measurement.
{"material": "Im-3m Mo(110) on Pm-3m ZrIr₃(110)", "family": "joints between two conductors", "design": {"substrate": "ZrIr3", "film": "Mo", "fit": 1}, "method": "One abrupt interface between two stoichiometric slabs in vacuum, at 0 K, with the film strained to the substrate. Indices are on the axes of each space group's standard setting. Each crystal was relaxed beforehand in r²SCAN+rVV10 in VASP. The learned potential PET-MAD ranked its faces and endings, and with D3 chose the arrangement, and but for magnetic metals and some other magnets set the film's thinning and inner displacements and each slab's far face, which DFT holds as they are. r²SCAN+rVV10 in our DFT code (PAW, 480 eV, dipole correction) relaxed up to 6 Å on each side of the interface, and the same atoms of each slab alone, for up to three pairs of endings. The values are those of the pair with the highest work of separation less the cost of its two cuts, which is the potential's less what the bare slabs gain in DFT.", "check_against_measurements": {"summary": "The works were compared with published values for 30 pairs. The 6 pairs of solid elements, whose values rest on estimated surface energies, were 0.27 J/m² off (root mean square), but the 24 of a metal on a carbide, nitride or boride, mostly measured as liquid drops and then raised by 28% (the median by which the solid metals' calculated surface energies exceed their liquids' measured surface tensions), were 1.3 J/m² too high on average, and their differences hardly beat predicting none (1.15 against 1.26 J/m²). The work functions of 41 faces, nearly all of elements, were 0.31 eV off, and 0.11 eV too low on average. Works between other compounds, and the distance, are unchecked. About a fifth of the library was added after this comparison: most of its magnets, ordered alloys and semimetals, every crystal of over 24 atoms, and those with Pr, Nd or a noble gas.", "properties": {"work of separation": {"bar": "missed, with an error in a change of 1.18 J/m², against a bar of 0.45 and 1.44 for predicting no change", "least_change_taken_as_resolved": "1.45 J/m²"}, "contact potential": {"bar": "missed, with an error in a change of 0.41 eV, against a bar of 0.30 and 0.82 for predicting no change", "least_change_taken_as_resolved": "0.45 eV"}}}, "warnings": ["Nothing tests how far the two crystals would react in time, or whether this interface could be grown. Other faces, endings or oxygen contents can give very different values."], "substrate": {"formula": "ZrIr3", "space_group": "Pm-3m", "lattice_lengths_A": [3.943, 3.943, 3.943], "face": "(110)", "cells_in_the_ending": 1, "outer_planes_before_relaxing": "Ir₂, ZrIr at 1.4 Å, Ir₂ at 2.8 Å", "on_the_relaxed_bare_face": "each element's outermost atom lies at a depth of 0.0 Å for Ir and 1.2 Å for Zr", "bare_work_function_eV": 4.75}, "film": {"formula": "Mo", "space_group": "Im-3m", "lattice_lengths_A": [3.149, 3.149, 3.149], "face": "(110)", "cells_in_the_ending": 1, "outer_planes_before_relaxing": "Mo, Mo at 2.2 Å", "note": "The lattice lengths are the unstrained crystal's, and the bare levels the strained film's.", "bare_work_function_eV": 4.58}, "fit": "6 cells of Mo(110) on 2 of ZrIr₃(110), with [1-1-1] along [1-10], in 44.0 Å² and 76 atoms; the film is strained by +2.2% and +2.2% in the plane and −1.7% along its normal", "values": {"work_of_separation_J_per_m2": 5.71, "shortest_distance_across_A": 2.5, "contact_potential_eV": -0.17}, "standard_errors": {}, "definitions": {"work_of_separation_J_per_m2": "The energy to part the interface into two relaxed slabs, with the film still strained.", "shortest_distance_across_A": "The shortest distance between an atom of the substrate and one of the film.", "contact_potential_eV": "The film's work function less the substrate's, on the bare faces that join."}, "search": ["the learned potential PET-MAD, with D3's dispersion, relaxed 32 placings of 2 pairs of endings, and has a work of separation of 5.84 J/m² for this one", "ZrIr₃ ends, before relaxing and in one cell of its face, in Ir₂, ZrIr at 1.4 Å, Ir₂ at 2.8 Å"], "other_endings": ["in the same DFT with ZrIr₃ ending in ZrIr, Ir₂ at 1.4 Å, ZrIr at 2.8 Å, which ranks 1.71 J/m² behind: contact potential +0.64 eV and work of separation 4.00 J/m², with a bare work function of 3.93 eV for ZrIr₃ and Mo–Ir nearest across (its joined cell's furthest atom, of Mo, moved 0.29 Å)"], "bonding": "shortest distance across 2.50 Å (Mo–Ir, the film's atom first); contacts within 1.17 times their covalent radii and 0.7 Å of both atoms' shortest: Mo–Ir 27.3 per nm² at 2.50–2.72 Å", "structure": {"cell_A": [[0.0, 5.576, 0.0], [-7.885, 0.0, 0.0], [0.0, 0.0, 38.4]], "symbols": "Zr Ir Ir Ir Zr Ir Ir Ir Zr Ir Ir Ir Zr Ir Ir Ir Zr Ir Ir Ir Zr Ir Ir Ir Zr Ir Ir Ir Zr Ir Ir Ir Zr Ir Ir Ir Zr Ir Ir Ir Mo Mo Mo Mo Mo Mo Mo Mo Mo Mo Mo Mo Mo Mo Mo Mo Mo Mo Mo Mo Mo Mo Mo Mo Mo Mo Mo Mo Mo Mo Mo Mo Mo Mo Mo Mo", "substrate_atoms": 40, "positions_from_the_learned_potential_A": [[-3.94, 2.79, 6.6], [-3.94, 5.57, 6.68], [-1.97, 4.17, 7.87], [-1.97, 1.39, 7.87], [-3.94, 5.58, 9.35], [-3.94, 2.79, 9.28], [-1.97, 1.4, 10.71], [-1.97, 4.17, 10.71], [-3.94, 2.79, 12.1], [-3.94, 0.0, 12.1], [-1.97, 4.18, 13.5], [-1.97, 1.39, 13.5], [-3.94, 0.0, 14.9], [-3.94, 2.79, 14.89], [-1.97, 1.39, 16.28], [-1.97, 4.17, 16.27], [-3.94, 2.79, 17.63], [-3.94, 0.0, 17.73], [-1.96, 4.4, 19.0], [-2.03, 1.53, 19.03], [-7.88, 2.79, 6.6], [-7.88, 5.57, 6.68], [-5.91, 4.17, 7.87], [-5.91, 1.39, 7.87], [-0.0, 5.58, 9.35], [-7.88, 2.79, 9.28], [-5.91, 1.4, 10.71], [-5.91, 4.17, 10.71], [0.0, 2.79, 12.1], [0.0, 0.0, 12.1], [-5.91, 4.18, 13.5], [-5.91, 1.39, 13.5], [-0.0, 0.0, 14.9], [-7.88, 2.79, 14.9], [-5.92, 1.41, 16.27], [-5.92, 4.19, 16.28], [-0.0, 2.79, 17.69], [-7.88, 0.0, 17.73], [-5.86, 4.06, 19.03], [-5.92, 1.19, 19.0], [-0.01, 4.19, 31.8], [-6.58, 5.12, 29.74], [-0.02, 4.19, 27.53], [-6.58, 5.11, 25.36], [-0.01, 4.18, 23.24], [-6.66, 5.23, 21.12], [-2.64, 5.12, 31.8], [-1.33, 0.47, 29.74], [-2.64, 5.12, 27.53], [-1.34, 0.48, 25.36], [-2.65, 5.1, 23.14], [-1.26, 0.37, 21.13], [-5.27, 0.47, 31.8], [-3.96, 1.4, 29.74], [-5.27, 0.47, 27.53], [-3.96, 1.4, 25.36], [-5.26, 0.49, 23.14], [-3.96, 1.35, 20.88], [-0.01, 1.4, 31.8], [-6.58, 2.33, 29.74], [-0.02, 1.4, 27.53], [-6.57, 2.33, 25.37], [-0.01, 1.41, 23.24], [-6.6, 2.44, 21.08], [-2.64, 2.33, 31.8], [-1.33, 3.26, 29.74], [-2.64, 2.33, 27.53], [-1.34, 3.27, 25.37], [-2.67, 2.31, 23.13], [-1.31, 3.15, 21.08], [-5.27, 3.26, 31.8], [-3.96, 4.19, 29.74], [-5.27, 3.26, 27.53], [-3.96, 4.19, 25.36], [-5.25, 3.28, 23.13], [-3.95, 4.25, 20.88]], "relaxed_positions_A": [[-3.94, 2.79, 6.6], [-3.94, 5.57, 6.68], [-1.97, 4.17, 7.87], [-1.97, 1.39, 7.87], [-3.94, 5.58, 9.35], [-3.94, 2.79, 9.28], [-1.97, 1.4, 10.71], [-1.97, 4.17, 10.71], [-3.94, 2.79, 12.1], [-3.94, 0.0, 12.1], [-1.97, 4.18, 13.5], [-1.97, 1.39, 13.5], [-3.94, 0.0, 14.9], [-3.94, 2.79, 14.89], [-1.96, 1.39, 16.29], [-1.97, 4.17, 16.28], [-3.94, 2.79, 17.63], [-3.94, 0.0, 17.74], [-1.97, 4.41, 19.01], [-2.03, 1.55, 19.04], [-7.88, 2.79, 6.6], [-7.88, 5.57, 6.68], [-5.91, 4.17, 7.87], [-5.91, 1.39, 7.87], [-0.0, 5.58, 9.35], [-7.88, 2.79, 9.28], [-5.91, 1.4, 10.71], [-5.91, 4.17, 10.71], [0.0, 2.79, 12.1], [0.0, 0.0, 12.1], [-5.91, 4.18, 13.5], [-5.91, 1.39, 13.5], [0.0, 0.0, 14.89], [-7.89, 2.79, 14.91], [-5.92, 1.41, 16.28], [-5.92, 4.19, 16.29], [-0.0, 2.79, 17.69], [-7.89, 0.0, 17.72], [-5.86, 4.03, 19.04], [-5.92, 1.17, 19.01], [-0.01, 4.18, 31.8], [-6.58, 5.12, 29.74], [-0.01, 4.18, 27.54], [-6.57, 5.1, 25.36], [-0.01, 4.17, 23.26], [-6.67, 5.23, 21.12], [-2.64, 5.11, 31.8], [-1.32, 0.47, 29.74], [-2.64, 5.11, 27.54], [-1.34, 0.48, 25.36], [-2.63, 5.1, 23.15], [-1.24, 0.35, 21.12], [-5.26, 0.47, 31.8], [-3.95, 1.4, 29.74], [-5.27, 0.47, 27.54], [-3.95, 1.4, 25.35], [-5.27, 0.48, 23.15], [-3.95, 1.28, 20.87], [-0.01, 1.4, 31.8], [-6.58, 2.33, 29.74], [-0.01, 1.4, 27.54], [-6.57, 2.32, 25.37], [-0.01, 1.41, 23.26], [-6.61, 2.45, 21.05], [-2.64, 2.33, 31.8], [-1.32, 3.26, 29.74], [-2.64, 2.33, 27.54], [-1.34, 3.26, 25.37], [-2.67, 2.31, 23.14], [-1.3, 3.13, 21.06], [-5.26, 3.25, 31.8], [-3.95, 4.19, 29.74], [-5.27, 3.26, 27.54], [-3.96, 4.18, 25.35], [-5.24, 3.27, 23.13], [-3.95, 4.3, 20.87]], "largest_force_eV_per_A": 0.077}, "run_times": ["structure search with the learned potential PET-MAD and D3 (76 atoms): 99 s on 16 vCPUs (AMD EPYC).", "r²SCAN+rVV10 relaxation of a slab in our DFT code, 5 runs (36 to 76 atoms): 27 to 210 s each on 16 vCPUs (AMD EPYC, Intel Xeon).", "r²SCAN+rVV10 single point of a slab in our DFT code, 5 runs (36 to 76 atoms): 40 to 294 s each on 16 vCPUs (AMD EPYC, Intel Xeon)."]}